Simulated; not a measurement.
{"formula": "Sc3CoAu2", "space_group": "P4/mmm", "property": "magnetic moments under pressure", "method": {"name": "r²SCAN, from cells of slightly less and more volume with the shape and atoms relaxed, at 0 K", "program": "dft", "known_error": "In our tests of r²SCAN on three strongly magnetic metals, the net moment's fall with pressure was within 12% of the measured one in two of them, but three times too small in YFe₂, and in 29 crystals whose d ln m/d ln V was 1 or more, another meta-GGA found no magnetic order in half, and typically differed by a factor of two in the rest."}, "notes": ["The values leave out spin–orbit coupling.", "The remaining notes are on the crystal's structure and ground state.", "r²SCAN puts the magnetic metals Cr, Fe and Co too low in energy beside many of their compounds, so one that has been made can seem unstable, most of all where that element is among its competing phases.", "r²SCAN can give a metal moments that are too large, or that the real one lacks, and can choose the wrong order."], "values": {"log_moment_slope_with_log_volume": 1.45, "hydrostatic_bulk_modulus_GPa": 110}, "structure": {"cell": {"a": 3.289, "c": 10.084}, "sites": [["Sc", "1a", 0, 0, 0], ["Sc", "2g", 0, 0, 0.3497], ["Co", "1d", 0.5, 0.5, 0.5], ["Au", "2h", 0.5, 0.5, 0.1758]], "relaxed_in": "r²SCAN", "starting_structure": "a calculated one from the Alexandria database"}, "ground_state": {"method": "r²SCAN", "program": "dft", "energy_above_hull_meV_per_atom": 10, "magnetic_order": "antiferromagnetic"}, "notes_on_the_results": {"notes": ["With 2% less and more volume (steps of 0.02 in ln V), and the shape and atoms relaxed, in the same magnetic order, the pressure changes by +2.29 and −2.09 GPa, which is a bulk modulus of 110 GPa. Each 1% of volume changes a by 0.38% and c by 0.24%.", "The integral of the spin density's size, which is 0.42 μB per atom, changes by −2.99% when squeezed and by +2.80% when stretched, so d ln m/d ln V is 1.45."]}, "run_times": {"this_property": ["r²SCAN relaxation in a fixed cell, 5 runs (12 atoms, 484 k-points, spin-polarised): from 20 s (1 step) to 52 s (3 steps) on 16 vCPUs (AMD EPYC), summing to 3.0 min."]}}